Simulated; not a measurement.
{"material": "amorphous SiO₂/largely crystalline HfO₂ with an oxide layer of Nb", "family": "dipole layers between amorphous silica and largely crystalline hafnia", "design": {"dopant": "Nb", "codopant": null, "share": 50}, "added_cations_1e14_per_cm2": {"Nb": 7.26}, "method": "Learned potentials made this structure. NEP89 quenched the two films, and PET-MAD relaxed them, and then, with every mass set to 25 u, melted the middle of the stack at 5000 K, held it at 3200 K for 4.5 ps, cooled it to 1400 K in 9 ps and then to 100 K, and relaxed it. r²SCAN at 500 eV (PAW, Γ point, dipole correction) then relaxed it for up to 12 steps, towards 0.12 eV/Å. Atoms tagged 0 stayed where the potentials put them, and those tagged 2 moved as one body. The undoped stacks' and crystalline oxides' values were calculated beforehand in the DFT code, with the same PAW files. A threshold shift is the vacuum step of a blank, which is the same stack with a layer of HfO₂, less this stack's.", "check_against_measurements": "This method missed its check: for six elements, differences between mean shifts were 0.32 V off, where 0.25 was allowed and predicting no change gives 0.44. That supports a large change's direction, and not its size. The other quantities are unchecked. No measured shift was compared for Nb.", "limits": "There is no silicon channel, gate metal or fixed charge, and the layer was put at the interface by hand. The potentials have no explicit long-range electrostatics. PET-MAD's energies favour large dipoles more than r²SCAN's do, so it probably exaggerates differences between layers. The slab's free faces can set its gap. The melt's height is fixed by an assumed volume for each oxide, which the added thickness mostly repeats.", "note": "This is one small glass. Its step scatters from glass to glass by 0.6 to 1.2 V, depending on the layer, so only the mean of many is a prediction. A state's shares are as the DFT code divides it among the atoms, and another division would give other shares.", "zero_of_the_shifts": "The blank only adds HfO₂ to HfO₂, which should shift nothing, yet its vacuum step lies 0.26 ± 0.05 V from that of the stack with no layer, for an unknown cause. So the zero of these shifts is unsure by about that much, and those from the blank were mostly more negative than the measured ones. This layer's mean shift is negative from the blank and positive from the stack with no layer, so the calculation doesn't show which way it moves a threshold.", "threshold_shift_of_all_cells_V": {"mean": -0.194, "standard_error": 0.054, "cells": 128, "mean_from_the_stack_with_no_layer": 0.071}, "r2SCAN": {"vacuum_step_hafnia_less_silica_eV": -1.97, "slab_gap_eV": 3.37, "highest_filled_state_shares": {"O": 0.95, "Si": 0.01, "Hf": 0.04, "Nb": 0.0}, "lowest_empty_state_shares": {"O": 0.34, "Si": 0.0, "Hf": 0.05, "Nb": 0.61}, "threshold_shift_V": 0.694, "largest_force_left_eV_per_angstrom": 0.084, "dopants": {"Nb": {"effective_coordination_number": 4.5, "oxygen_bond_angstrom": 1.909, "share_of_its_oxygens_on_Si": 0.4, "share_of_its_oxygens_on_Hf": 0.33}}, "Si_O_Si_bridges": 41, "oxygens_on_one_Si": 14, "O_O_bonds": 0}, "structure_from_the_learned_potentials": {"cell_angstrom": [10.5, 10.5, 30.0], "elements": "O O O O O O Si O Si Si Si O O O O O Si Si Si O O O O O O Si Si Si O O O Si O O O O Si O O O O Si O O O O Si Si O O Si Si O O Si O O O O O Si Si Si Si O O O Si O O O Si O O Hf O O Hf Hf Hf O O O Hf O O O O Hf O O O Hf O O Hf O O O O Hf O Hf O O Hf O O O O O O Hf Hf Hf O Hf Hf O O O Hf Hf O Hf O O O Hf O Hf O O O O O O O O Hf Hf O O Hf O Nb O O Nb O O O O O Nb Nb O O O O O Nb Nb O Nb O O O Nb O O O", "tags": "0100011001001011101011011001110111101000011011110111000011000001101010102222111211211221221221212221112212222111221111111222111212112121212222111111111111111111111111111111", "positions_angstrom": [[2.609, 7.785, 8.332], [7.381, 4.884, 10.872], [5.663, 5.964, 8.549], [4.306, 8.141, 6.384], [8.296, 1.01, 6.22], [6.79, 7.127, 12.191], [8.076, 0.82, 11.144], [8.242, 5.737, 7.544], [5.286, 4.387, 8.483], [10.069, 4.828, 11.804], [10.488, 8.053, 6.498], [6.395, 3.799, 7.474], [4.819, 1.145, 13.122], [2.153, 3.563, 5.764], [5.405, 3.602, 9.887], [1.17, 9.746, 9.615], [4.682, 2.738, 13.115], [8.825, 5.439, 6.058], [1.274, 8.183, 9.159], [3.838, 4.085, 7.821], [4.577, 0.654, 10.504], [3.433, 6.059, 11.682], [0.274, 1.742, 6.054], [7.643, 2.304, 10.655], [6.759, 8.128, 14.686], [6.728, 1.001, 6.551], [0.624, 3.317, 6.298], [2.538, 9.471, 14.113], [7.789, 7.13, 9.741], [9.626, 0.494, 10.79], [6.477, 1.127, 8.179], [5.74, 0.217, 9.381], [1.144, 5.208, 12.164], [7.035, 10.34, 10.336], [5.107, 9.184, 12.086], [6.797, 8.0, 7.568], [0.871, 3.559, 9.436], [1.538, 8.068, 5.98], [9.853, 0.628, 8.248], [2.889, 5.972, 6.309], [6.051, 10.086, 6.127], [2.046, 5.816, 10.907], [1.103, 1.962, 9.73], [4.785, 4.361, 5.404], [2.772, 10.257, 12.659], [2.062, 4.626, 9.801], [4.267, 0.065, 12.024], [0.227, 0.583, 9.608], [9.567, 6.902, 5.76], [10.125, 4.074, 10.356], [7.2, 7.789, 16.218], [7.79, 6.409, 11.178], [9.976, 4.324, 5.728], [4.895, 9.647, 8.448], [7.15, 6.618, 8.361], [6.222, 2.207, 5.567], [3.33, 0.039, 21.087], [1.327, 7.182, 10.425], [7.487, 4.775, 5.295], [0.604, 3.731, 7.852], [3.409, 4.463, 6.287], [5.507, 8.925, 7.13], [6.265, 3.812, 5.853], [6.613, 3.498, 10.974], [3.923, 8.646, 14.346], [0.049, 7.833, 8.15], [9.464, 3.875, 12.932], [2.859, 7.511, 6.748], [9.317, 6.271, 11.701], [9.984, 9.557, 6.149], [8.038, 0.76, 12.78], [9.77, 0.587, 6.641], [8.837, 3.596, 22.691], [1.844, 8.847, 22.698], [7.088, 10.26, 23.176], [3.588, 1.201, 24.705], [4.148, 2.334, 20.278], [1.952, 5.766, 20.405], [1.885, 9.325, 20.224], [5.339, 2.348, 24.279], [0.114, 5.233, 21.107], [6.216, 0.952, 18.405], [3.593, 8.892, 24.656], [10.14, 7.576, 17.965], [3.636, 4.9, 21.069], [1.841, 6.125, 22.888], [7.09, 6.451, 24.701], [7.533, 7.495, 20.497], [7.089, 5.01, 23.175], [1.84, 3.597, 22.694], [0.21, 2.065, 21.174], [5.343, 3.594, 22.692], [3.589, 10.26, 23.18], [4.979, 9.263, 19.552], [8.839, 8.845, 22.695], [5.46, 3.867, 20.497], [0.091, 6.451, 24.703], [5.338, 0.873, 22.891], [7.09, 1.202, 24.701], [9.3, 9.236, 14.111], [8.841, 9.219, 20.456], [3.384, 3.352, 12.296], [8.839, 2.348, 24.276], [3.591, 3.643, 24.65], [5.86, 4.095, 18.523], [1.842, 7.596, 24.28], [1.84, 0.875, 22.89], [0.089, 1.203, 24.703], [3.592, 6.449, 24.701], [9.122, 3.678, 19.496], [1.927, 0.754, 19.091], [6.682, 9.024, 17.067], [0.09, 10.262, 23.179], [3.59, 5.01, 23.175], [7.783, 0.077, 17.598], [7.493, 0.835, 15.654], [5.429, 0.685, 20.132], [8.83, 5.836, 20.298], [5.109, 6.408, 19.399], [0.859, 7.417, 16.264], [4.383, 3.634, 14.439], [5.34, 7.597, 24.277], [1.84, 2.348, 24.279], [0.089, 8.893, 24.654], [5.584, 7.925, 20.691], [10.14, 7.538, 20.094], [7.121, 4.961, 21.082], [8.84, 0.872, 22.888], [2.093, 1.986, 20.641], [5.338, 8.845, 22.692], [1.05, 0.297, 17.177], [6.958, 9.992, 21.104], [5.34, 6.122, 22.886], [0.169, 9.924, 21.088], [7.087, 8.894, 24.651], [9.735, 10.467, 16.52], [7.09, 3.644, 24.653], [0.273, 2.228, 17.666], [0.087, 3.644, 24.65], [0.09, 5.012, 23.176], [8.84, 7.597, 24.28], [8.841, 6.124, 22.889], [8.751, 0.654, 19.514], [8.803, 2.2, 20.766], [2.232, 5.515, 14.757], [5.456, 7.841, 13.406], [2.778, 7.559, 20.439], [1.117, 9.07, 18.297], [0.158, 3.93, 18.276], [10.049, 2.031, 14.71], [1.364, 8.346, 13.804], [2.043, 10.324, 15.452], [3.731, 7.069, 16.948], [4.833, 6.113, 13.816], [2.353, 5.964, 16.636], [3.38, 4.993, 13.375], [9.895, 6.007, 14.293], [1.652, 3.709, 19.48], [0.452, 4.502, 16.424], [8.742, 8.915, 18.486], [6.719, 2.251, 20.807], [9.719, 3.999, 14.879], [8.862, 0.578, 14.516], [8.836, 7.608, 16.232], [10.301, 7.718, 14.682], [3.542, 4.6, 17.206], [9.302, 5.759, 18.355], [6.516, 6.382, 16.688], [5.154, 5.61, 17.733], [6.041, 3.314, 12.456], [1.379, 5.993, 18.415], [8.201, 3.991, 15.644]]}, "structure_after_r2SCAN": {"cell_angstrom": [10.5, 10.5, 30.0], "elements": "O O O O O O Si O Si Si Si O O O O O Si Si Si O O O O O O Si Si Si O O O Si O O O O Si O O O O Si O O O O Si Si O O Si Si O O Si O O O O O Si Si Si Si O O O Si O O O Si O O Hf O O Hf Hf Hf O O O Hf O O O O Hf O O O Hf O O Hf O O O O Hf O Hf O O Hf O O O O O O Hf Hf Hf O Hf Hf O O O Hf Hf O Hf O O O Hf O Hf O O O O O O O O Hf Hf O O Hf O Nb O O Nb O O O O O Nb Nb O O O O O Nb Nb O Nb O O O Nb O O O", "tags": "0100011001001011101011011001110111101000011011110111000011000001101010102222111211211221221221212221112212222111221111111222111212112121212222111111111111111111111111111111", "positions_angstrom": [[2.609, 7.785, 8.332], [7.432, 4.811, 10.806], [5.663, 5.964, 8.549], [4.306, 8.141, 6.384], [8.296, 1.01, 6.22], [6.755, 6.993, 12.167], [8.082, 0.752, 11.121], [8.242, 5.737, 7.544], [5.286, 4.387, 8.483], [10.078, 4.779, 11.777], [10.488, 8.053, 6.498], [6.395, 3.799, 7.474], [4.831, 1.097, 13.136], [2.153, 3.563, 5.764], [5.405, 3.577, 9.874], [1.18, 9.736, 9.61], [4.718, 2.691, 13.104], [8.825, 5.439, 6.058], [1.274, 8.175, 9.156], [3.838, 4.085, 7.821], [4.613, 0.624, 10.526], [3.444, 6.013, 11.648], [0.274, 1.742, 6.054], [7.645, 2.235, 10.637], [6.767, 8.005, 14.646], [6.728, 1.001, 6.551], [0.624, 3.317, 6.298], [2.537, 9.346, 14.079], [7.792, 7.113, 9.746], [9.641, 0.46, 10.791], [6.477, 1.127, 8.179], [5.754, 0.2, 9.375], [1.154, 5.17, 12.134], [7.055, 10.275, 10.297], [5.152, 9.14, 12.097], [6.797, 8.0, 7.568], [0.888, 3.536, 9.421], [1.538, 8.068, 5.98], [9.853, 0.628, 8.248], [2.889, 5.972, 6.309], [6.051, 10.086, 6.127], [2.047, 5.794, 10.88], [1.115, 1.942, 9.725], [4.785, 4.361, 5.404], [2.795, 10.177, 12.656], [2.08, 4.597, 9.788], [4.297, 0.01, 12.037], [0.232, 0.568, 9.601], [9.567, 6.902, 5.76], [10.138, 4.062, 10.317], [7.167, 7.557, 16.163], [7.793, 6.338, 11.152], [9.976, 4.324, 5.728], [4.895, 9.647, 8.448], [7.15, 6.618, 8.361], [6.222, 2.207, 5.567], [3.274, -0.239, 21.032], [1.326, 7.164, 10.418], [7.487, 4.775, 5.295], [0.604, 3.731, 7.852], [3.409, 4.463, 6.287], [5.507, 8.925, 7.13], [6.265, 3.812, 5.853], [6.631, 3.444, 10.936], [3.934, 8.556, 14.341], [0.049, 7.833, 8.15], [9.487, 3.755, 12.851], [2.859, 7.511, 6.748], [9.313, 6.22, 11.7], [9.984, 9.557, 6.149], [8.008, 0.643, 12.756], [9.77, 0.587, 6.641], [8.78, 3.301, 22.624], [1.787, 8.552, 22.63], [7.03, 9.965, 23.109], [3.53, 0.906, 24.638], [4.089, 2.063, 20.205], [1.901, 5.491, 20.359], [1.836, 9.061, 20.16], [5.282, 2.052, 24.212], [0.054, 4.97, 21.042], [6.146, 0.678, 18.371], [3.535, 8.597, 24.589], [10.081, 7.332, 17.909], [3.591, 4.628, 21.006], [1.783, 5.83, 22.821], [7.033, 6.156, 24.633], [7.459, 7.23, 20.432], [7.032, 4.715, 23.107], [1.782, 3.302, 22.626], [0.146, 1.802, 21.139], [5.285, 3.299, 22.625], [3.531, 9.964, 23.112], [4.911, 8.978, 19.511], [8.782, 8.55, 22.627], [5.407, 3.584, 20.401], [0.033, 6.156, 24.635], [5.28, 0.578, 22.823], [7.032, 0.907, 24.633], [9.324, 9.098, 14.065], [8.781, 8.957, 20.397], [3.41, 3.279, 12.269], [8.781, 2.053, 24.208], [3.533, 3.347, 24.583], [5.811, 3.819, 18.423], [1.784, 7.301, 24.213], [1.782, 0.579, 22.822], [0.031, 0.907, 24.636], [3.534, 6.154, 24.634], [9.076, 3.416, 19.422], [1.862, 0.51, 19.05], [6.633, 8.76, 17.053], [0.032, 9.966, 23.111], [3.532, 4.715, 23.107], [7.714, -0.173, 17.55], [7.452, 0.618, 15.635], [5.358, 0.4, 20.089], [8.764, 5.583, 20.242], [5.059, 6.118, 19.297], [0.839, 7.217, 16.228], [4.417, 3.595, 14.416], [5.283, 7.302, 24.209], [1.782, 2.052, 24.211], [0.031, 8.598, 24.586], [5.5, 7.615, 20.615], [10.06, 7.273, 20.043], [7.062, 4.681, 21.016], [8.782, 0.576, 22.821], [2.026, 1.745, 20.583], [5.28, 8.55, 22.624], [1.01, 0.073, 17.136], [6.905, 9.734, 21.046], [5.283, 5.827, 22.818], [0.118, 9.649, 21.025], [7.029, 8.598, 24.583], [9.706, 10.244, 16.492], [7.032, 3.349, 24.585], [0.236, 2.018, 17.605], [0.029, 3.349, 24.582], [0.032, 4.717, 23.108], [8.783, 7.302, 24.212], [8.783, 5.829, 22.821], [8.702, 0.402, 19.463], [8.747, 1.948, 20.697], [2.179, 5.306, 14.718], [5.45, 7.748, 13.381], [2.722, 7.285, 20.372], [1.048, 8.833, 18.26], [0.106, 3.715, 18.216], [10.001, 1.863, 14.673], [1.386, 8.198, 13.771], [2.002, 10.174, 15.407], [3.708, 6.811, 16.878], [4.786, 6.041, 13.818], [2.298, 5.736, 16.59], [3.36, 4.916, 13.318], [9.896, 5.855, 14.249], [1.599, 3.464, 19.436], [0.395, 4.314, 16.373], [8.688, 8.663, 18.435], [6.656, 1.986, 20.743], [9.696, 3.841, 14.798], [8.821, 0.408, 14.479], [8.806, 7.401, 16.17], [10.31, 7.563, 14.631], [3.448, 4.346, 17.18], [9.218, 5.519, 18.296], [6.473, 6.139, 16.585], [5.109, 5.329, 17.623], [6.06, 3.274, 12.421], [1.299, 5.736, 18.374], [8.157, 3.83, 15.515]]}, "run_times": ["melt and quench of 2 cells with the learned potential PET-MAD, 64 runs (172 atoms): 2,460 to 5,323 s each on 4 vCPUs (AMD EPYC, Intel Xeon).", "r²SCAN relaxation, 128 runs (172 atoms): 103 to 619 s each on 16 vCPUs (AMD EPYC, Intel Xeon).", "HSE06 single point, 4 runs (172 atoms): 422 to 573 s each on 16 vCPUs (AMD EPYC)."]}